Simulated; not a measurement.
{"formula": "Pt5AlP", "space_group": "P4/mmm", "property": "phonon-limited electrical resistivity", "method": {"name": "Harmonic phonons and their coupling to the electrons by linear response in PBEsol, with spin–orbit coupling, and then the Boltzmann equation, whose result our own script scales to the converged plasma energy", "program": "dft", "known_error": "In our tests on 16 heavy metals it gave 0.6 to 1.3 times the measured resistivities, and typically 0.85 times."}, "notes": ["The mesh of phonons stands for a supercell 12 Å wide. The electrons' smearing of 0.4 eV, with which the phonons were calculated, can hide a weak charge-density wave. For the sums over the Fermi surface, the phonons and their coupling were interpolated onto a much denser mesh.", "The resistivity that is given without an axis is the inverse of the conductivity's mean over directions, the mean free path is a mean too, and the plasma energy a root mean square.", "The mean free path isn't scaled to the converged plasma energy, and its convergence with the mesh for the Fermi surface wasn't checked. With an eighth of the points on the mesh for the Fermi surface, the resistivity comes out within 1%, and the wire's differs by under 1%. The full mesh's density of states is within 3% of the converged one. The phonons' own mesh wasn't refined. At q = (0.5, 0, 0), q = (0.5, 0, 0.5), q = (0.5, 0.5, 0) and q = (0.5, 0.5, 0.5) in the reciprocal axes of the cell that is given, where a distortion would double the primitive cell, the phonons are merely interpolated, so an instability there could be missed.", "In our tests on 19 superconductors, which were without spin–orbit coupling, λ in PBEsol missed the value inferred from experiment by a factor of 1.4 on average.", "It's in PBEsol since we don't run r²SCAN's linear response with spin–orbit coupling."], "caution": "Some of these results are doubtful; see the notes after them.", "structure": {"cell": {"a": 3.915, "c": 6.829}, "sites": [["Pt", "1a", 0, 0, 0], ["Pt", "4i", 0, 0.5, 0.2874], ["Al", "1c", 0.5, 0.5, 0], ["P", "1b", 0, 0, 0.5]], "relaxed_in": "r²SCAN", "starting_structure": "a calculated one from the Materials Project"}, "values": {"resistivity_300K_microohm_cm": 22, "resistivity_by_axis_300K_microohm_cm": {"a": 27, "c": 16}, "resistivity_rise_300K_percent_per_K": 0.35, "resistivity_77K_microohm_cm": 4.4, "resistivity_of_8nm_wire_along_best_of_three_axes_300K_microohm_cm": 51, "current_weighted_mean_free_path_300K_nm": 21, "drude_lifetime_300K_fs": 28, "electronic_thermal_conductivity_by_wiedemann_franz_300K_W_per_m_K": 33, "plasma_energy_eV": 2.8, "plasma_energy_by_axis_eV": {"a": 2.6, "c": 3.3}, "root_mean_square_fermi_speed_1e6_m_per_s": 0.61, "states_of_both_spins_at_fermi_level_per_eV_per_atom": 0.12, "electron_phonon_coupling_lambda": 0.14, "transport_electron_phonon_coupling": 0.15, "phonon_energy_below_which_half_of_the_transport_coupling_lies_meV": 8.5, "phonon_energy_below_which_half_of_the_resistivity_at_77K_lies_meV": 6.9}, "ground_state": {"method": "r²SCAN", "program": "dft", "energy_above_hull_meV_per_atom": 0, "magnetic_order": "none"}, "notes_on_the_results": {"notes": ["The values aren't for the structure given, but for the one to which it relaxes again in PBEsol without spin–orbit coupling, where its volume is 1.2% smaller.", "In μΩ cm, the resistivity is 1207 times the transport coupling, λ_tr, over the square of the plasma energy in eV, times 0.97 for how fully 300 K excites the phonons, and times 0.98 for the rest: the current favours the states that scatter least, and the bands change within kT of the Fermi level. The rise with temperature and the value at 77 K are by Ziman's formula, which at 77 K lay 10 to 80% above the full Boltzmann equation in our tests.", "The wire is a square one along c, the best of three directions at right angles, whose walls scatter every electron diffusely. Wires in other directions may differ: in our two tests on cubic metals, they gave up to 7% more in NiAl, and about twice as much in ReO₃."]}, "run_times": {"this_property": ["PBEsol single point, 2 runs (7 atoms): 4 s (96 k-points) and 9 s (810 k-points) on 4 vCPUs (Intel Xeon).", "PBEsol relaxation (7 atoms, 384 k-points, 5 steps): 12 s on 4 vCPUs (Intel Xeon).", "PBEsol+SOC DFPT electron–phonon coupling with its ground state, Boltzmann resistivity and Eliashberg equations (7 atoms, 486 k-points, 18-point q-mesh, 9,216-point fine k- and q-mesh): 19 min on 60 vCPUs (Intel Xeon).", "Together these used 19 vCPU-hours."]}}